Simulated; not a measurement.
{"formula": "Na3Y3ZrS8", "space_group": "R-3m", "property": "band gap", "method": {"name": "HSE06, without phonons or spin–orbit coupling, but for the values that name the coupling", "program": "dft", "known_error": "In our tests on 150 semiconductors to which it gave 1 to 4 eV, HSE06 missed the measured gap by 0.3 eV on average, and was up to about 1 eV too narrow in ionic ones."}, "values": {"band_gap_eV": 2.8, "gap_type": "direct", "valence_top_at": "Γ", "conduction_bottom_at": "Γ", "least_direct_gap_eV": 2.8, "band_gap_with_spin_orbit_eV": 2.77}, "structure": {"cell": {"a": 7.848, "c": 19.983}, "sites": [["Na", "9d", 0.5, 0, 0.5], ["Y", "9e", 0.5, 0, 0], ["Zr", "3a", 0, 0, 0], ["S", "6c", 0, 0, 0.2571], ["S", "18h", 0.1583, 0.8417, 0.0729]], "relaxed_in": "r²SCAN", "starting_structure": "a calculated one from the Alexandria database"}, "ground_state": {"method": "r²SCAN", "program": "dft", "energy_above_hull_meV_per_atom": 0, "band_gap_eV": 2.23, "magnetic_order": "none"}, "notes_on_the_results": {"notes": ["The gap with spin–orbit coupling is HSE06's, less the 0.03 eV that the coupling takes from the gap in r²SCAN on this structure."]}, "run_times": {"this_property": ["HSE06 single point with band energies (15 atoms, 3×3×3 k-mesh, bands at 3 k-points): 26 s on 16 vCPUs (AMD EPYC).", "r²SCAN+SOC single point with band energies (15 atoms, 3×3×3 k-mesh, with a search for the band edges over many further k-points): 5 s on 16 vCPUs (AMD EPYC).", "Together these used 8.3 vCPU-minutes.", "Of these, the runs added for a study of the band edges with spin–orbit coupling (methods run: r²SCAN+SOC) used 80 vCPU-seconds.", "A calculation may also rest on runs that weren't added for it."]}}